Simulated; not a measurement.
{"formula": "Ba2EuTaO6", "space_group": "R-3", "property": "magnetic ground state among collinear orders", "method": {"name": "r²SCAN", "program": "dft", "known_error": "On compounds whose moments are Eu's in our tests, it told rightly whether a magnet has a net moment or is an antiferromagnet in 40 of 65, gave a net moment to 25 of the 51 antiferromagnets, and gave moments to all 6 that have no magnetic order. Its competing phases and elements may have used any of our builds. Put on one zero, their energies agreed within 0.13 meV per atom in nine of ten, but about one magnetic run in fifty ended in another state."}, "notes": ["The moments are spins alone, and a site's is that within a sphere whose radius is about 0.4 of its atom's shortest bond.", "The values with spin–orbit coupling rest on a further run, with no atom moved and the spins started along c. All the others leave it out.", "r²SCAN puts Eu's filled 4f levels too high, which narrows the gap of a compound of divalent Eu or closes it, and its volume can be 5% too small. It also binds trivalent Eu too weakly, by about 0.6 eV for each Eu atom beyond its usual error, in our test against measurement.", "Beside the open 4f shell of trivalent Ce, Eu or Yb, the gap in r²SCAN usually opens at the 4f levels, and was 4 to 8 times too narrow in our tests on five oxides."], "caution": "Some of these results are doubtful; see the notes after them.", "values": {"magnetic_order": "ferromagnetic", "kind_of_order_is_decided_in_this_method": false, "net_moment_μB_per_formula_unit": 6.0, "magnetisation_T": 0.45, "site_moments_μB": {"Eu": 5.92}, "with_spin_orbit": {"sizes_of_spin_moments_μB": {"Eu": 5.89}, "net_spin_moment_μB_per_formula_unit": 5.97}, "without_it_on_the_same_k_points": {"sizes_of_spin_moments_μB": {"Eu": 5.92}, "net_spin_moment_μB_per_formula_unit": 6.0}, "list_of_orders": [{"order": "parallel spins", "energy_meV_per_magnetic_atom": 0}, {"order": "spins opposed in 2/3 of the Eu–Eu pairs at 6.00 Å", "energy_meV_per_magnetic_atom": 0.6}, {"order": "spins opposed in 1/3 of the Eu–Eu pairs at 6.00 Å", "energy_meV_per_magnetic_atom": 1.3}, {"order": "spins opposed in all of the Eu–Eu pairs at 6.00 Å", "energy_meV_per_magnetic_atom": 1.8}]}, "structure": {"cell": {"a": 6.053, "c": 14.618}, "sites": [["Ba", "6c", 0, 0, 0.2512], ["Eu", "3a", 0, 0, 0], ["Ta", "3b", 0, 0, 0.5], ["O", "18f", 0.0258, 0.4693, 0.2453]], "relaxed_in": "r²SCAN", "starting_structure": "a guess, made by putting other elements into another crystal's structure, and relaxing or resizing it with learned potentials"}, "ground_state": {"method": "r²SCAN", "program": "dft", "energy_above_hull_meV_per_atom": 0}, "notes_on_the_results": {"notes": ["By their coarse meshes of k-points, the list's energies can be several meV off.", "Its Eu has a moment of about 6 μB, which marks it as trivalent, or nearly so. The real trivalent ion has no moment in its ground state, since its orbital moment, which is left out here, cancels its spin. r²SCAN also puts its one empty majority-spin 4f level at or just above the Fermi level, which closes any real gap or makes it far too narrow.", "The magnetic order is undecided, since the lowest states are too close to rank with confidence. One of them has opposed spins and no net moment, and the values are for another.", "This is the lowest state found from four collinear starts. The list's distances and energies, per Eu, are from rougher runs with fewer k-points, on the structure relaxed from parallel spins. With the full k-points, and relaxed only where that promised a gain, the best other state lies 0.6 meV per Eu higher. The gap depends on the order: in r²SCAN and on the same k-points, another state, with opposed spins and no net moment, has a gap that is 0.06 eV wider. In the rougher runs, an opposed order at +1.8 meV per Eu has a gap in r²SCAN that is 0.26 eV wider than parallel spins'."]}}